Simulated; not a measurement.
{"formula": "Rb2TcCl6", "space_group": "I4/mmm", "property": "magnetic ground state among collinear orders", "method": {"name": "r²SCAN+rVV10", "program": "dft", "known_error": "On insulators without a U in our tests, it told rightly whether a magnet has a net moment or is an antiferromagnet in 124 of 135, missed measured ordered moments by 0.4 μB on average, and gave an order to 9 of 22 that really have none. Its competing phases and elements may have used any of our builds. Put on one zero, their energies agreed within 0.13 meV per atom in nine of ten, but about one magnetic run in fifty ended in another state."}, "notes": ["The moments are spins alone, and a site's is that within a sphere whose radius is about 0.4 of its atom's shortest bond. That holds only a third to three quarters of a 4d or 5d ion's spin.", "A label such as Cl1 counts that element's sites, in the structure's order.", "Without a U, the gap in r²SCAN+rVV10 of a compound with moments on an open d shell can be several times too narrow."], "caution": "Some of these results are doubtful; see the notes after them.", "structure": {"cell": {"a": 6.977, "c": 9.846}, "sites": [["Rb", "4d", 0, 0.5, 0.25], ["Tc", "2a", 0, 0, 0], ["Cl", "4e", 0, 0, 0.2398], ["Cl", "8h", 0.2393, 0.2393, 0]], "relaxed_in": "r²SCAN+rVV10", "starting_structure": "a calculated one from the Open Quantum Materials Database"}, "values": {"magnetic_order": "antiferromagnetic", "kind_of_order_is_decided_in_this_method": true, "net_moment_μB_per_formula_unit": 0.0, "site_moments_μB": {"Tc": [2.06, -2.06], "Cl1": [0.04, -0.04], "Cl2": [0.05, -0.05]}, "list_of_orders": [{"order": "the ground state's order (spins opposed in 2/3 of the Tc–Tc pairs at 6.98 Å)", "energy_meV_per_magnetic_atom": -9.9}, {"order": "spins opposed in half of the Tc–Tc pairs at 6.98 Å", "energy_meV_per_magnetic_atom": -7.5}, {"order": "parallel spins", "energy_meV_per_magnetic_atom": 0}, {"order": "no moments", "energy_meV_per_magnetic_atom": 1586}]}, "ground_state": {"method": "r²SCAN+rVV10", "program": "dft", "energy_above_hull_meV_per_atom": 0}, "notes_on_the_results": {"notes": ["By their coarse meshes of k-points, the list's energies can be several meV off.", "The crystal's structure is within 0.1 Å of space group Fm-3m.", "The crystal's relaxation began in space group I4/m with 9 atoms in the primitive cell, and ended within 0.03 Å of the higher symmetry of space group I4/mmm.", "Spins are opposed in 2/3 of the Tc–Tc pairs at 6.97 Å and in none at 9.85 Å. The spins form alternating (001) layers, 4.9 Å apart. With its spins parallel, the net moment is 3.00 μB per formula unit, which counts the spin outside the spheres too.", "This is the lowest state found from four collinear starts. The list's distances and energies, per Tc, are from rougher runs with fewer k-points, on the structure relaxed from parallel spins. With the two compared states relaxed and with the full k-points, this state lies 9.9 meV per Tc below parallel spins. In the list, the state at +1586 is a metal."]}}